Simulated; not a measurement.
{"formula": "V2FePt", "space_group": "P4/mmm", "property": "plasma frequency and Fermi velocity", "method": {"name": "r²SCAN", "program": "The DFT code and BoltzTraP2 26.3.1", "known_error": "In our tests on 28 metals, its plasma frequencies missed the measured ones by 13% in the median and were mostly too high, most of all in the magnets Fe and FeSn, at 1.7 and 2.6 times the measured."}, "notes": ["BoltzTraP2 interpolated the bands from 525 irreducible k-points. The sums over the Fermi surface are at 300 K, without spin–orbit coupling. The plasma frequency is Drude's, unscreened. All electrons are taken to have one mean free path λ, which isn't calculated. Correlations that make electrons heavier are left out.", "These are the figures of the magnetic order that is given, and can change much with that order.", "The remaining notes are on the crystal's structure and ground state.", "r²SCAN puts the magnetic metals Cr, Fe and Co too low in energy beside many of their compounds, so one that has been made can seem unstable, most of all where that element is among its competing phases.", "r²SCAN can give a metal moments that are too large, or that the real one lacks, and can choose the wrong order."], "structure": {"cell": {"a": 2.722, "c": 7.013}, "sites": [["V", "2g", 0, 0, 0.2235], ["Fe", "1c", 0.5, 0.5, 0], ["Pt", "1d", 0.5, 0.5, 0.5]], "relaxed_in": "r²SCAN", "starting_structure": "a calculated one from the Alexandria database"}, "values": {"plasma_frequency_eV": 4.52, "rms_fermi_velocity_1e5_m_per_s": 3.86, "resistivity_times_mean_free_path_1e-16_ohm_m2": 9.81, "lowest_plasma_frequency_eV": 2.57, "highest_plasma_frequency_eV": 5.23, "resistivity_times_mean_free_path_along_best_axis_1e-16_ohm_m2": 7.21, "resistivity_times_mean_free_path_along_worst_axis_1e-16_ohm_m2": 35.3}, "ground_state": {"method": "r²SCAN", "program": "dft", "energy_above_hull_meV_per_atom": 185, "magnetic_order": "antiferromagnetic"}, "notes_on_the_results": {"notes": ["The plasma frequency is 5.23 eV in the ab plane and 2.57 along c, with a root mean square of 4.52. On their own k-mesh, these sums have 0.68 states per eV and atom at the Fermi level.", "The resistivity times λ is 7.21 × 10⁻¹⁶ Ω m² in the ab plane and 35.3 along c, with a harmonic mean of 9.81."]}, "run_times": {"this_property": ["r²SCAN single point with band energies, 5 runs (8 atoms, 2,304 k-points, spin-polarised): from 29 s (bands at 87 k-points) to 43 s (bands at 320 k-points) on 16 vCPUs (AMD EPYC), summing to 3.0 min.", "BoltzTraP2, band interpolation and Boltzmann transport, 3 runs (8 atoms, 16 bands): from 8 s (87 irreducible k-points) to 12 s (525 irreducible k-points) on 4 vCPUs (AMD EPYC), summing to 28 s.", "Together these used 50 vCPU-minutes."]}}